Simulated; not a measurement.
{"formula": "K2Zr(C2O4)3·2H2O", "space_group": "C2/c", "property": "refractive index and optical absorption", "method": {"name": "r²SCAN+rVV10 by independent particles, moved to HSE06's gap, without excitons, local fields, phonons or spin–orbit coupling", "program": "dft", "known_error": "In our tests on 54 crystals with direct gaps over 1.2 eV, it missed the refractive index measured below the gap by 3% on average, while Abbe numbers were about a quarter too high, and absorption near the edge was often only half the measured."}, "notes": ["The remaining notes are on the crystal's structure and ground state.", "The gap in r²SCAN+rVV10 is typically 20 to 30% too narrow, by our tests."], "caution": "Some of these results are doubtful; see the notes after them.", "values": {"refractive_index_at_long_wavelengths": 1.59, "electronic_permittivity": 2.53, "refractive_index_at_589_nm": 1.61, "refractive_index_at_589_nm_by_polarisation": {"along b": 1.56, "at 21° from a": 1.59, "at 33° from c": 1.68}, "birefringence_at_long_wavelengths": 0.107, "birefringence_at_589_nm": 0.115, "abbe_number": 43, "onset_of_direct_absorption_at_1_per_μm_eV": 4.58, "onset_above_band_gap_eV": 0.15, "onset_of_direct_absorption_at_10_per_μm_eV": 6.2, "direct_absorption_at_589_nm_per_μm": 0, "efficiency_of_an_ideal_solar_cell_0.5_μm_thick_by_direct_absorption_percent": 0.0}, "structure": {"cell": {"a": 14.808, "b": 10.304, "c": 9.176, "beta": 101.8}, "sites": [["K", "8f", 0.2567, 0.0933, 0.1272], ["Zr", "4e", 0, 0.3217, 0.25], ["H", "8f", 0.0742, 0.2036, 0.9356], ["H", "8f", 0.1134, 0.1523, 0.8016], ["C", "8f", 0.0505, 0.4849, 1.0009], ["C", "8f", 0.0946, 0.1493, 0.5072], ["C", "8f", 0.1589, 0.1516, 0.3946], ["O", "8f", 0.023, 0.2221, 0.4667], ["O", "8f", 0.0812, 0.4723, 0.3918], ["O", "8f", 0.0928, 0.4204, 0.108], ["O", "8f", 0.1129, 0.0837, 0.6207], ["O", "8f", 0.1234, 0.2123, 0.2731], ["O", "8f", 0.13, 0.1996, 0.8951], ["O", "8f", 0.2348, 0.1003, 0.421]], "relaxed_in": "r²SCAN+rVV10", "starting_structure": "a calculated one from the Materials Cloud three-dimensional crystals database, as copied in the data set Massive Atomic Diversity"}, "ground_state": {"method": "r²SCAN+rVV10", "program": "dft", "energy_above_hull_meV_per_atom": 57, "magnetic_order": "none"}, "notes_on_the_results": {"notes": ["Every transition is moved up by 1.28 eV, which makes the least direct gap 4.44 eV, as in HSE06. That is also its band gap, to within 0.02 eV.", "The transition across r²SCAN+rVV10's least direct gap, at Γ, is forbidden or nearly so: its Kane energy 2|p|²/m is under 0.01 eV. The first transition at that point whose mean Kane energy is 1 eV or more lies 1.97 eV higher.", "Some polarisation reaches 1 per μm at 4.56 eV, but from 4.78 to 4.96 eV none does, and only at 5.53 eV do they all. The first polarisation lies along b and the last along a, 90° apart. In between, the strongest absorption falls back to 0.68 per μm, at 4.89 eV.", "Up to 11 eV, the mean ε₂, smoothed by 0.1 eV, has 5 peaks, of which the lowest in energy and the most prominent are 2.8 at 6.5 eV, 2.9 at 8.3 eV, 2.3 at 9.5 eV and 2.7 at 10.6 eV.", "A weaker band lies below the main absorption, and the onset at 1 per μm may be either's.", "The onsets share the error of HSE06's gap. In our tests on crystals other than halides to which it gave 4 to 6 eV, HSE06 missed 14 measured band gaps by 0.4 eV on average, nearly always too narrow, and 28 edges of absorption by as much, either way."]}, "run_times": {"this_property": ["HSE06 single point with band energies (54 atoms, 9 k-points, bands at 5 k-points): 39 s on 16 vCPUs (AMD EPYC).", "r²SCAN+rVV10 single point with independent-particle optics (54 atoms, 24 k-points, 12-point k-mesh for the optics, 303 bands, k·p interpolation between the k-points): 45 s on 16 vCPUs (AMD EPYC).", "r²SCAN+rVV10 single point with independent-particle optics (54 atoms, 24 k-points, 1 k-point for the optics, 92 empty bands): 35 s on 16 vCPUs (AMD EPYC).", "Together these used 32 vCPU-minutes."]}}